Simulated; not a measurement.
{"formula": "BaVOF4", "space_group": "Pca2_1", "property": "relaxed structure and formation energy", "method": {"name": "r²SCAN+U (U = 1 eV on V)", "program": "dft", "known_error": "On oxides and halides with a U in our tests, it missed measured formation enthalpies by 0.03 eV per atom and volumes by 1% on average. Its competing phases and elements may have used any of our builds. Put on one zero, their energies agreed within 0.13 meV per atom in nine of ten, but about one magnetic run in fifty ended in another state."}, "notes": ["The hull is built from a list of measured and predicted phases of these elements, in the same method. Most of those were relaxed by a learned potential and then loosely by DFT, which in a few left the potential's cell as it was.", "The energies of the metals with a U, and of O₂, F₂ and Cl₂, each have a shift that is fitted to measured formation enthalpies.", "In our tests on fluorides of Cr and Co, the method favoured the metal's higher valence by about 0.2 eV per metal atom, which bears on the energy above the hull.", "A label such as F1 counts that element's sites, in the structure's order.", "The formation energy is relative to bcc Ba, V's fitted energy, O₂'s fitted energy and F₂'s fitted energy.", "In our tests on five chlorides and bromides, the gap in r²SCAN with a U was up to 1.5 eV too narrow. We have tested no fluoride, whose gap may be several eV too narrow.", "r²SCAN+U can choose the wrong magnetic order, or give one to a crystal that really has none.", "A U can give moments to a compound with one d electron that really has none, as it does the metal SrVO₃, and VO₂, whose ions really pair."], "caution": "Some of these results are doubtful; see the notes after them.", "values": {"formation_energy_eV_per_atom": -3.509, "energy_above_hull_meV_per_atom": 0, "band_gap_eV": 1.4, "gap_is_direct": false, "least_direct_gap_eV": 1.42, "density_g_per_cm3": 4.81, "volume_Å3_per_atom": 13.81, "magnetic_order": "ferromagnetic", "kind_of_order_is_decided_in_this_method": false, "net_moment_μB_per_formula_unit": 1.0, "dimensions_of_bonding": 3, "is_polar": true, "nearest_neighbours_Å": {"V–O": 1.71, "V–F": 1.86, "Ba–F": 2.66}, "neighbours": {"Ba": "11 F at 2.66 to 3.42 Å and 2 O at 2.97 and 3.01 Å [1 more F at 3.66 Å]", "V": "2 O at 1.71 and 1.96 Å and 4 F at 1.86 to 1.96 Å [VO₂F₄ octahedron, uneven bonds, angles 80 to 100°]", "O": "2 V at 1.71 and 1.96 Å (137° apart) and 2 Ba at 2.97 and 3.01 Å", "F1 and F2": "1 V at 1.91 to 1.96 Å and 3 Ba (2 at 2.66 to 2.80 and 1 at 3.20 to 3.35 Å)", "F3": "1 V at 1.93 Å and 3 Ba (1 at 2.80, 1 at 2.87 and 1 at 3.01 Å)", "F4": "1 V at 1.86 Å and 1 Ba at 2.67 Å"}, "shortest_distances_of_other_pairs_Å": {"V–V": 3.41, "Ba–V": 3.69}, "lowest_mixture_of_other_formulas": [{"formula": "Ba2VOF6", "space_group": "Cc", "share_of_atoms": 0.451, "formation_energy_eV_per_atom": -3.727, "structure_is_by_analogy": true}, {"formula": "BaVF6", "space_group": "R-3m", "share_of_atoms": 0.301, "formation_energy_eV_per_atom": -3.564, "structure_is_by_analogy": true}, {"formula": "V6O13", "space_group": "C2/m", "share_of_atoms": 0.143, "formation_energy_eV_per_atom": -2.405, "structure_is_from": "the Materials Project"}, {"formula": "BaVF5", "space_group": "P2_12_12_1", "share_of_atoms": 0.105, "formation_energy_eV_per_atom": -3.684, "structure_is_by_analogy": true}], "energy_above_that_mixture_meV_per_atom": -24}, "measured": ["Measured on BaVOF4 (Fdd2): volume 14.40 Å³/atom (diffraction)."], "structure": {"cell": {"a": 13.657, "b": 5.195, "c": 5.451}, "sites": [["Ba", "4a", 0.0951, 0.2382, 0], ["V", "4a", 0.1747, 0.7993, 0.4964], ["O", "4a", 0.2466, 0.9277, 0.2707], ["F", "4a", 0.0801, 0.6618, 0.2727], ["F", "4a", 0.0824, 0.684, 0.7476], ["F", "4a", 0.0865, 0.0901, 0.5058], ["F", "4a", 0.2326, 0.4775, 0.5287]], "relaxed_in": "r²SCAN+U (U = 1 eV on V)", "before_relaxation": {"source": "a guess, made by putting other elements into another crystal's structure, and relaxing or resizing it with learned potentials", "space_group": "Pca2_1", "cell": {"a": 13.577, "b": 5.279, "c": 5.425}, "sites": [["Ba", "4a", 0.0978, 0.2411, 0], ["V", "4a", 0.1735, 0.7971, 0.493], ["O", "4a", 0.2468, 0.9147, 0.2567], ["F", "4a", 0.0758, 0.6669, 0.2679], ["F", "4a", 0.0809, 0.6805, 0.7413], ["F", "4a", 0.0893, 0.0892, 0.5056], ["F", "4a", 0.23, 0.4736, 0.516]]}}, "notes_on_the_results": {"notes": ["DFT reaches this structure both by itself and after a learned potential has taken the relaxation's first steps. No distortion of lower symmetry was looked for, except any that an order of spins or orbitals brings, so the crystal may be unstable against one.", "Through its 2 O and 11 F, Ba shares faces with 2 Ba and 3 V, edges with 6 Ba and 2 V, and corners with 2 Ba and 2 V. Through its 2 O and 4 F, V shares faces with 3 Ba, edges with 2 Ba, and corners with 2 Ba and 2 V (V–O–V 137°).", "Another structure of this formula, a measured one (COD 1000358) in space group Fdd2, lies 15 meV per atom above the crystal.", "The relaxed crystal is itself among the listed phases, one built by analogy with a form of BaTiOF₄.", "The magnetic order is undecided, since the lowest states are too close to rank with confidence.", "Occupations of the d shells' natural orbitals, out of 1 for each spin, with U = 1 eV on V: V, majority 0.97, 0.35, 0.27, 0.25, 0.23 and minority 0.30, 0.24, 0.19, 0.18, 0.10.", "The electrons with a U may settle in several states, and this is the lowest that a search found in this cell.", "The band gap is indirect, from the zone-boundary point k = (0, 0.5, 0) to Γ. Both edges of the gap belong to the majority spin. The least direct gap within one spin lies at the zone-boundary point k = (0, 0.5, 0). Here k is in the reciprocal axes of the conventional cell."]}, "run_times": {"relaxation_and_ground_state": ["The learned potential PET-OMat, first guess at the structure, which DFT may not use (28 atoms): 14 s on 4 vCPUs (AMD EPYC).", "r²SCAN+U single point, 13 runs (28 atoms): from 17 s (18 k-points, light settings) to 64 s (36 k-points, spin-polarised) on 4 vCPUs (AMD EPYC), summing to 8.4 min.", "r²SCAN+U single point, 13 runs (spin-polarised): from 15 s (56 atoms, 8 k-points, light settings) to 47 s (28 atoms, 100 k-points) on 16 vCPUs (AMD EPYC), summing to 4.9 min.", "r²SCAN+U search for the lowest filling of the orbitals, 3 runs (28 atoms, 8 k-points, spin-polarised, light settings): 23 s to 2.0 min each on 4 vCPUs (AMD EPYC), summing to 3.5 min.", "r²SCAN+U relaxation, 2 runs (28 atoms, spin-polarised): 31 s (18 k-points, 7 steps) and 43 s (36 k-points, 8 steps) on 16 vCPUs (AMD EPYC).", "r²SCAN+U single point with band energies, 2 runs (28 atoms, 100 k-points, spin-polarised): 47 s (bands at 19 k-points) and 56 s (bands at 40 k-points) on 16 vCPUs (AMD EPYC).", "Together these used 2.9 vCPU-hours."]}}